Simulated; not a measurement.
{"formula": "ZnSiF6", "space_group": "P-31c", "property": "Bader charges", "method": {"name": "r²SCAN, with Bader's analysis of the density", "program": "our DFT code", "known_error": "In our tests on over 100 crystals, our DFT code's and VASP's mean charges of an element differed by 0.01 e in the median, and by about 0.3 e at most, in perchlorates, where our DFT code's match a calculation with all the electrons."}, "notes": ["A Bader charge is not an oxidation state: in a salt it's usually smaller, and in an alloy it also counts how the atoms share the space.", "Our own script averages the atoms' charges, and gives any maximum of the density on a bond between two like atoms of a non-metal or metalloid to those atoms.", "The remaining notes are on the crystal's structure and ground state.", "The gap of a halide in r²SCAN is typically 25 to 35% too narrow, by our tests."], "caution": "The crystal's structure or ground state is in some doubt; see the notes after the results.", "values": {"mean_charges_e": {"Zn": 1.59, "Si": 3.42, "F": -0.84}, "mean_basin_volumes_Å3": {"Zn": 8.6, "Si": 2.3, "F": 12.4}}, "structure": {"cell": {"a": 4.743, "c": 8.795}, "sites": [["Zn", "2c", "1/3", "2/3", 0.25], ["Si", "2b", 0, 0, 0], ["F", "12i", 0.0194, 0.3008, 0.1113]], "relaxed_in": "r²SCAN", "starting_structure": "a calculated one from the Alexandria database"}, "ground_state": {"method": "r²SCAN", "program": "our DFT code", "energy_above_hull_meV_per_atom": 13, "magnetic_order": "none"}, "notes_on_the_results": {"notes": ["The remaining notes are on the crystal's structure and ground state.", "The crystal lies 13 meV per atom above another structure of this formula, one built by analogy with a form of ZnSnF₆, in space group R-3."]}, "run_times": {"this_property": ["Our DFT code, r²SCAN single point with Bader charges (16 atoms, 320 k-points): 21 s on 4 vCPUs (AMD EPYC)."]}}